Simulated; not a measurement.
{"formula": "K3Mo4O13F·3H2O", "space_group": "P-1", "property": "spin–orbit splittings at the band edges", "method": {"name": "r²SCAN with spin–orbit coupling", "program": "dft", "known_error": "In our tests on 11 semiconductors with no atom heavier than tellurium, r²SCAN's split-off energies were typically 5% under the measured ones (in Carrier and Wei, arXiv:cond-mat/0403409), while its gaps are usually too narrow, and its spin splittings have had only one test against measurement (Sakano et al., arXiv:1205.3005)."}, "notes": ["The bands, and so the gap, were made self-consistent with spin–orbit coupling, with no atom moved.", "The crystal has an inversion, which with time reversal keeps every level twofold, so no band's spins are split.", "Coordinates of k are in the reciprocal axes of the conventional cell.", "The remaining notes are on the crystal's structure and ground state.", "In a wide-gap oxide of Ti, V, Nb, Ta, Mo or W, the gap in r²SCAN is typically 0 to 15% below the measured edge of absorption, by our tests."], "caution": "The crystal's structure or ground state is in some doubt; see the notes after the results.", "structure": {"cell": {"a": 8.01, "b": 10.528, "c": 10.369, "alpha": 107.65, "beta": 95.2, "gamma": 106.47}, "sites": [["K", "2i", 0.0849, 0.484, 0.325], ["K", "2i", 0.1764, 0.8693, 0.0498], ["K", "2i", 0.3187, 0.8736, 0.6329], ["Mo", "2i", 0.159, 0.2436, 0.6562], ["Mo", "2i", 0.2732, 0.4767, 0.986], ["Mo", "2i", 0.3984, 0.2084, -0.015], ["Mo", "2i", 0.4153, 0.5654, 0.7066], ["O", "2i", -0.03, 0.7387, 0.4759], ["O", "2i", -0.0156, 0.187, 0.2333], ["O", "2i", 0.0892, 0.4052, 0.0444], ["O", "2i", 0.1955, 0.0865, 0.5877], ["O", "2i", 0.1932, 0.4614, 0.8046], ["O", "2i", 0.2114, 0.1366, 0.0438], ["O", "2i", 0.257, 0.5763, 0.5903], ["O", "2i", 0.2953, 0.2766, 0.8608], ["O", "2i", 0.3182, 0.0904, 0.326], ["O", "2i", 0.3369, 0.6599, 0.0711], ["O", "2i", 0.3796, 0.3651, 0.6427], ["O", "2i", 0.3847, 0.3799, 0.3421], ["O", "2i", 0.3468, 0.7431, 0.3694], ["O", "2i", 0.4281, 0.7357, 0.8494], ["O", "2i", 0.4478, 0.0672, 0.8829], ["O", "2i", 0.453, 0.4388, 0.0937], ["H", "2i", 0.0288, 0.1988, 0.3279], ["H", "2i", 0.078, 0.1695, 0.1839], ["H", "2i", 0.3221, 0.7482, 0.2785], ["H", "2i", 0.2615, 0.0665, 0.398], ["H", "2i", 0.3299, 0.1889, 0.3437], ["H", "2i", 0.4489, 0.7097, 0.367], ["F", "2i", 0.0385, 0.8079, 0.256]], "relaxed_in": "r²SCAN", "starting_structure": "a calculated one from the Materials Project"}, "values": {"r²SCAN_gap_without_the_coupling_eV": 3.65, "r²SCAN_gap_with_the_coupling_eV": 3.65, "valence_top_at": "zone-boundary point k = (0.5, −0.5, 0.5)", "conduction_bottom_at": "zone-boundary point k = (0.5, 0, −0.5)", "valence_spin_splitting_meV": 0, "valence_spin_splitting_coefficient_α_eV_Å": 0, "conduction_spin_splitting_meV": 0, "conduction_spin_splitting_coefficient_α_eV_Å": 0}, "ground_state": {"method": "r²SCAN", "program": "dft", "energy_above_hull_meV_per_atom": 3, "magnetic_order": "none"}, "notes_on_the_results": {"notes": ["Without the coupling, neither edge is a threefold level that lies clear of the other bands, so no split-off energy is given.", "The remaining notes are on the crystal's structure and ground state.", "The crystal's relaxation moved far from the starting structure."]}, "run_times": {"this_property": ["r²SCAN+SOC single point with band energies (60 atoms, 12 k-points, with a search for the band edges over many further k-points): 60 s on 16 vCPUs (AMD EPYC)."]}}